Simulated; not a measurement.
{"formula": "Pb4SeBr6", "space_group": "Imm2", "property": "second-order optical susceptibility", "method": {"name": "r²SCAN perturbation theory to third order, for the electrons at low frequency with the ions held, on the structure from r²SCAN+rVV10", "program": "The DFT code, with our own scripts for the figures over directions", "known_error": "In our tests on 17 crystals with gaps over 1.5 eV in r²SCAN, a main entry was typically 15% from the one measured with infrared light and at worst 3 times it, in NaNO₂, and small entries were far rougher."}, "notes": ["The response has local fields but no excitons, and keeps r²SCAN's own gap, which is about 2.4 eV on its k-mesh, though a mesh can miss the band edges.", "d is half of χ⁽²⁾, in Voigt's notation with x, y and z along a, b and c. Symmetry, and Kleinman's at low frequency, gives the entries that aren't listed, and all change sign in the inverted crystal.", "A powder's d is Kurtz and Perry's root mean square over orientations, which ignores phase matching. The largest d is a size, without its sign.", "Where a cation has a lone pair, as Pb, Bi and Sn can, r²SCAN can greatly overstate the polar distortion, as it did in PbTiO₃ and Sn₂P₂S₆.", "The tests that give the known error had no compound of Pb.", "The values leave out spin–orbit coupling.", "The remaining notes are on the crystal's structure and ground state.", "Without spin–orbit coupling, the gap in r²SCAN+rVV10 of a halide of Tl or Pb is typically about 10% too narrow.", "With spin–orbit coupling a gap in r²SCAN+rVV10 is usually too narrow, so it needn't be nearer the real one than the gap without."], "caution": "Some of these results are doubtful; see the notes after them.", "structure": {"cell": {"a": 4.332, "b": 15.765, "c": 9.859}, "sites": [["Pb", "2a", 0, 0, 0], ["Pb", "2b", 0, 0.5, 0.0315], ["Pb", "4d", 0, 0.2452, 0.7776], ["Se", "2a", 0, 0, 0.7147], ["Br", "4d", 0, 0.1189, 0.2949], ["Br", "4d", 0, 0.3102, 0.078], ["Br", "4d", 0, 0.3629, 0.4687]], "relaxed_in": "r²SCAN+rVV10", "starting_structure": "a calculated one from the Materials Project"}, "values": {"powder_d_pm_per_V": 5.47, "largest_d_with_pump_and_harmonic_polarised_alike_pm_per_V": 9.33, "light_polarised_for_that_d": "at θ = 53° from z and φ = 0° from x", "d_pm_per_V": {"d31": 7.83, "d32": 1.44, "d33": 1.4}, "refractive_indices_for_light_polarised": {"along a": 2.55, "along b": 2.453, "along c": 2.438}, "miller_ratio_pm_per_V": 0.04}, "ground_state": {"method": "r²SCAN+rVV10", "program": "dft", "energy_above_hull_meV_per_atom": 28, "magnetic_order": "none"}, "notes_on_the_results": {"notes": ["Miller's ratio is the powder's d over the cube of the mean linear susceptibility. The run bounds its own numerical error at 0.05 pm/V in an entry of d.", "A vibration at Γ is imaginary, at 28i cm⁻¹, so in r²SCAN+rVV10 the crystal would distort, unless zero-point motion or heat holds it. The values are for the structure as it stands."]}, "run_times": {"this_property": ["r²SCAN DFPT Raman tensors and χ⁽²⁾ with their ground state (11 atoms, 60 k-points, further k-points of its own for the field's response): 1.9 min on 16 vCPUs (AMD EPYC)."]}}